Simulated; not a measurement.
{"formula": "ZrS2", "space_group": "P-3m1", "property": "the electronic and static permittivities, Born charges and optical vibrations at Γ", "method": {"name": "the dielectric response, starting from the crystal as relaxed in PBE+D3", "program": "our DFT code", "run_in": "PBE+D3", "as_run": ["Our DFT code calculated the response to a field and the vibrations at Γ by perturbation theory in PBE+D3, for the relaxed crystal. The k-mesh may be coarse for the vibrations. It wasn't refined further, since a small error in their forces would change the static permittivity by under 4%."], "by_quantity": ["birefringence: PBE+D3, of the electrons alone, at long wavelengths; in size", "refractive index: PBE+D3, of the electrons alone, at long wavelengths"], "in_general": "Perturbation theory gives the electronic permittivity and, except in most magnets, the Born charges. Where it can't take the ground state's functional, another stands in. Harmonic vibrations give the ions' part. Against measurements, r²SCAN's electronic permittivity was typically 5% off (HSE06's 2%), at worst 31% high or 66% low, and the top frequency 3%. Across 120 crystals, r²SCAN's static permittivity was typically 4% off below 20, and 21% above. Our DFT code gives the electrons' response and force constants. A repeat uses VASP. Our own scripts take slopes where runs give only forces or Berry phases, impose symmetry and sum rules, find the modes, and apply Gonze and Lee's formulas.", "caveats": ["In our tests r²SCAN's ε∞ was 7% above measurement in GaAs, but 29% in Cu₂O, whose band edge has d states."]}, "caution": "Some of these results are doubtful; see the notes after them.", "values": {"electronic_permittivity": 10.11, "static_permittivity": 36.5, "refractive_index": 3.179, "birefringence": 0.895, "lowest_optical_vibration_at_Γ_in_cm⁻¹": 157, "highest_vibration_at_Γ_without_the_longitudinal_shift_in_cm⁻¹": 323, "highest_vibration_at_Γ_with_the_longitudinal_shift_in_cm⁻¹": 344}, "structure": {"cell": {"a": 3.635, "c": 5.72}, "sites": [["Zr", "1a", 0, 0, 0], ["S", "2d", "1/3", "2/3", 0.2553]], "relaxed_in": "PBE+D3", "starting_structure": "a calculated one from the Materials Project"}, "notes_on_the_results": {"notes": ["Our DFT code calculated the response to a field and the vibrations at Γ by perturbation theory in PBE+D3, for the relaxed crystal. The k-mesh may be coarse for the vibrations. It wasn't refined further, since a small error in their forces would change the static permittivity by under 4%.", "Electronic permittivity ε∞, with the ions held: 11.90 in the plane of a and b and 6.52 along c, with a mean of 10.11. Well below the gap and above the vibrations, the mean gives a refractive index of 3.179, and the birefringence is 0.895, with the lower index for a field along c. In PBE+D3, whose gaps are usually too narrow, the least direct gap is only 1.41 eV, so the index and the figures that follow from it may be too large. In our tests r²SCAN's ε∞ was 7% above measurement in GaAs, but 29% in Cu₂O, whose band edge has d states.", "Born charges in e, as means over directions: Zr +5.33 (principal values +2.10, +6.95 and +6.95), S −2.67 (principal values −3.48, −3.48 and −1.05).", "Static permittivity, with the ions free and the cell held: 51.0 in the plane of a and b and 7.36 along c, with a mean of 36.5. Of the 26.4 that the ions add to the mean, 26.1 comes from the vibration at 157 cm⁻¹ (kinetic energy 59% S and 41% Zr). The polar vibrations' mean frequency, weighted by what each adds and taken over inverse squares, is 158 cm⁻¹.", "Optical vibrations at Γ, without the longitudinal shift, in cm⁻¹: 157* (×2), 250 (×2), 321, 323*. Those marked * are infrared-active. The lowest one's kinetic energy is 59% S and 41% Zr, and the highest one's 59% S and 41% Zr. With the field that a long polar wave brings, the highest frequency in any direction is 344 cm⁻¹."], "on_the_method": {"caveats": ["In PBE+D3, whose gaps are usually too narrow, the least direct gap is only 1.41 eV, so the index and the figures that follow from it may be too large."]}}, "run_times": {"this_calculation": ["Our DFT code, PBE+D3 DFPT Γ-point phonons, permittivity and Born charges with their ground state (3 atoms, 450 k-points, 2,112-point k-mesh for the field's response in a reduced basis): 43 s on 4 vCPUs (AMD EPYC)."]}}